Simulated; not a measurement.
{"formula": "Cd3ZnSe4", "space_group": "P-43m", "property": "point defect", "of": {"defect": "Se vacancy"}, "method": {"name": "r²SCAN+rVV10 supercell at one k-point, searched from several starting structures in PBEsol, corrected for its size, and set against HSE06's band edges", "program": "VASP 6.6.1, with our DFT code for the band edges and the permittivity, and pydefect 0.10.1 for the correction", "known_error": "Seven anion vacancies' levels were 0.6 eV from measured ones on average; formation energies were 0.5 eV off for Schottky and Frenkel pairs, nearly all in halides, and a like calculation of neutral oxygen vacancies was 0.8 eV off."}, "notes": ["Charges from +2 to −2 were calculated, in a supercell of 48 atoms whose images lie 10.4 Å apart. There, at one mean-value k-point, away from Γ, VASP relaxed 14 defect structures with PBEsol, and then, with r²SCAN+rVV10, the best at each charge that the defect held. A relaxation stops, often at its first step in the second functional, once it is predicted to gain under 4 meV more in the first or 8 meV in the second, and that gain is counted. One that runs out of steps may have up to 50 meV left. The size correction (after Kumagai and Oba) uses a static permittivity of 9.8.", "The remaining notes are on the crystal's structure and ground state.", "The gap in r²SCAN+rVV10 is typically 20 to 30% too narrow, by our tests."], "structure": {"cell": {"a": 5.984}, "sites": [["Cd", "3c", 0, 0.5, 0.5], ["Zn", "1a", 0, 0, 0], ["Se", "4e", 0.2376, 0.2376, 0.2376]], "relaxed_in": "r²SCAN+rVV10", "starting_structure": "a calculated one from the Materials Project"}, "values": {"host_band_gap_eV": 1.7, "stable_charges": [2, 0], "transition_levels": [{"charges": "+2/0", "above_valence_band_eV": 0.83, "below_conduction_band_eV": 0.87}], "formation_energy_with_fermi_level_at_valence_band_top_eV": {"+2": -0.33, "+1": 1.05, "0": 1.33, "-1": 3.66, "-2": 5.72}, "formation_energy_with_fermi_level_in_mid_gap_eV": 1.33, "growth_for_these_energies": {"favours_the_defect": "most", "chemical_potentials_from_elements_at_0_K_eV": {"Se": -1.45}, "in_equilibrium_with": ["the phases into which the crystal would decompose, in its place", "elemental Cd", "solid ZnSe from the Materials Project"]}, "opposite_growth": {"chemical_potentials_from_elements_at_0_K_eV": {"Se": 0.0}, "in_equilibrium_with": ["the phases into which the crystal would decompose, in its place", "elemental Se"], "adds_to_formation_energy_eV": 1.45}}, "ground_state": {"method": "r²SCAN+rVV10", "program": "our DFT code", "energy_above_hull_meV_per_atom": 9, "magnetic_order": "none"}, "notes_on_the_results": {"notes": ["Aligned by the mean electrostatic potential, HSE06's valence-band top lies 0.28 eV below r²SCAN+rVV10's, and its conduction-band bottom 0.25 eV above r²SCAN+rVV10's, whose gap is 1.16 eV with the supercell's settings. Unless it is said below, a deep level stays put while those edges move, so its depth changes by that edge's shift.", "The level (+2/0) takes more than one electron at once (negative U), and there the charge +1 lies 0.54 eV higher.", "At a charge of +2, its nearest Zn (at first 2.46 Å away) moves about 0.65 Å outwards, and its 3 nearest Cd (at first 2.64 Å away) move about 0.6 Å outwards. At a charge of 0, its nearest Zn (at first 2.46 Å away) moves about 0.65 Å outwards, and its 3 nearest Cd (at first 2.64 Å away) move about 0.6 Å inwards.", "These energies put the crystal 9 meV per atom above its competing phases of other formulas, which is within the functional's error, so it is taken as level with them, which narrows the chemical potentials' range or fixes them.", "With the Fermi level less than 0.16 eV above the valence-band top its energy is below zero, so it would form until it had pushed the Fermi level back."]}, "run_times": {"this_property": ["Our DFT code, r²SCAN single point, 2 runs (8 atoms): 8 s (54 k-points) and 8 s (256 k-points) on 4 vCPUs (AMD EPYC).", "Our DFT code, r²SCAN single point with band energies, 3 runs (8 atoms): from 5 s (5×5×5 k-mesh, bands at 4 k-points) to 9 s (54 k-points, bands at 19 k-points) on 4 vCPUs (AMD EPYC), summing to 21 s.", "Our DFT code, HSE06 single point (8 atoms, 5×5×5 k-mesh): 32 s on 16 vCPUs (AMD EPYC).", "Our DFT code, r²SCAN DFPT Γ-point phonons, permittivity and Born charges with their ground state (8 atoms, 108 k-points, 500-point k-mesh for the density and further k-points of its own for the field's response): 44 s on 16 vCPUs (AMD EPYC).", "pydefect, finite-size charge corrections, 15 runs: 2 to 3 s each on 4 vCPUs (AMD EPYC), summing to 40 s.", "Its runs, timed or not, include those on the perfect crystal, and any on an element, but not those behind its hull of competing phases."]}}